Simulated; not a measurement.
{"formula": "AgCl", "space_group": "Cmcm", "property": "band gap under pressure", "method": {"name": "r²SCAN, from cells of slightly less and more volume with the shape and atoms relaxed, at 0 K", "program": "dft", "known_error": "In our tests of r²SCAN on nine mostly stiff crystals without moments, the gap's dE/d ln V was on average 1.0 eV from the measured one and its dE/dP 7 meV per GPa, though a soft crystal's error per GPa can be many times that."}, "notes": ["The remaining notes are on the crystal's structure and ground state.", "r²SCAN puts Cu's and Ag's filled d levels too high, so such a compound's gap is typically 1 to 2 eV too narrow, and can close."], "caution": "Some of these results are doubtful; see the notes after them.", "structure": {"cell": {"a": 3.726, "b": 11.108, "c": 3.944}, "sites": [["Ag", "4c", 0, 0.104, 0.25], ["Cl", "4c", 0, 0.366, 0.25]], "relaxed_in": "r²SCAN", "starting_structure": "a calculated one from the Materials Project"}, "values": {"gap_slope_with_pressure_meV_per_GPa": 25.8, "gap_slope_with_log_volume_eV": -1.16, "least_direct_gap_slope_with_log_volume_eV": 1.23, "hydrostatic_bulk_modulus_GPa": 44.8}, "measured": ["Measured on AgCl (phase not stated): bulk modulus 44.2 GPa (293 K, cubic, from single-crystal elastic constants).", "Measured on AgCl (rock salt, Fm-3m): bulk modulus 44.03 GPa (single crystal, 300 K, adiabatic, ultrasonic pulse).", "Measured on AgCl (Fm-3m): bulk modulus 44.1 GPa (298 K, adiabatic)."], "ground_state": {"method": "r²SCAN", "program": "dft", "energy_above_hull_meV_per_atom": 30, "band_gap_eV": 1.01, "magnetic_order": "none"}, "notes_on_the_results": {"notes": ["With 2% less and more volume (steps of 0.02 in ln V), and the shape and atoms relaxed, the pressure changes by +0.97 and −0.83 GPa, which is a bulk modulus of 44.8 GPa. Each 1% of volume changes a by 0.31%, b by 0.76% and c by −0.07%.", "The r²SCAN gap changes by +25 meV when squeezed and by −21 meV when stretched, so dE/d ln V is −1.16 eV and dE/dP is 25.8 meV per GPa.", "The least direct gap changes by −24 meV when squeezed and by +25 meV when stretched, so its dE/d ln V is 1.23 eV and its dE/dP is −27.3 meV per GPa.", "In this method a strain lowers the structure's energy, so it is mechanically unstable, and these results are for it with its symmetry kept.", "The remaining notes are on the crystal's structure and ground state.", "The crystal lies 30 meV per atom above another structure of this formula, one from the Materials Project in space group Fm-3m."]}, "run_times": {"this_property": ["r²SCAN relaxation in a fixed cell, 8 runs (4 atoms, 480 k-points): from 10 s (1 step) to 17 s (3 steps) on 4 vCPUs (AMD EPYC), summing to 1.8 min.", "r²SCAN single point with band energies, 3 runs (4 atoms, 120 k-points, bands at 74 k-points): 6 to 8 s each on 4 vCPUs (AMD EPYC), summing to 22 s.", "Together these used 8.5 vCPU-minutes."]}}